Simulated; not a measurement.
{"formula": "Ag3ReBr2Cl6", "space_group": "C2/m", "property": "electric field gradients and quadrupole couplings", "method": {"name": "r²SCAN+rVV10", "program": "dft", "known_error": "In our tests on 74 crystals, none a known magnet or with a U, 83 quadrupole couplings lay typically 10% from the measured ones, but small ones can be far off, and in four salts with nearly degenerate d orbitals Fe's Mössbauer splittings were mostly 1.6 to 3 times too large."}, "notes": ["The gradients are for atoms at rest. Vzz is the tensor's principal value of largest size. A coupling is the size of eQVzz/h, for the isotope's tabulated quadrupole moment Q (Stone, IAEA, INDC(NDS)-0833, 2021). A site's number counts its element's sites in the structure's order. The gradients are calculated with harder PAW data than usual, which can change the gradients at elements other than Re by about a tenth.", "Spin–orbit coupling is left out, which can move the gradients at and beside Re. In our tests it moved some heavy elements' by next to nothing, and Bi's in Bi₂Se₃ by over half.", "The gradients are those of the magnetic state, whose order, uneven filling of the orbitals or slight distortion can give a site a gradient or an asymmetry that the structure's symmetry forbids. Where it makes a site's atoms differ, the largest is given. An NQR line leaves out the hyperfine field of that order, which would split it.", "The remaining notes are on the crystal's structure and ground state.", "Without a U, r²SCAN+rVV10 can turn an insulating oxide or halide with moments into a metal.", "The magnetic orders were compared without spin–orbit coupling, which is strong on Re, and can change which is lowest.", "r²SCAN+rVV10 can give a metal moments that are too large, or that the real one lacks, and can choose the wrong order."], "caution": "Some of these results are doubtful; see the notes after them.", "structure": {"cell": {"a": 14.086, "b": 7.224, "c": 5.703, "beta": 93.25}, "sites": [["Ag", "2a", 0, 0, 0], ["Ag", "4f", 0.25, 0.25, 0.5], ["Re", "2d", 0, 0.5, 0.5], ["Br", "4i", 0.1813, 0, 0.2073], ["Cl", "4i", 0.3734, 0, 0.7447], ["Cl", "8j", 0.0775, 0.2687, 0.7275]], "relaxed_in": "r²SCAN+rVV10", "starting_structure": "a calculated one from the Alexandria database"}, "values": {"sites": {"Ag1": {"Vzz_1e21_V_per_m2": -2.57, "asymmetry": 0.05}, "Ag2": {"Vzz_1e21_V_per_m2": -4.81, "asymmetry": 0.77}, "Re": {"Vzz_1e21_V_per_m2": -2.02, "asymmetry": 0.98, "isotope": "187Re", "quadrupole_coupling_size_MHz": 94.8, "highest_NQR_line_MHz": 25.2}, "Br": {"Vzz_1e21_V_per_m2": -24.5, "asymmetry": 0.67, "isotope": "79Br", "quadrupole_coupling_size_MHz": 183, "highest_NQR_line_MHz": 98.1}, "Cl1": {"Vzz_1e21_V_per_m2": 11.5, "asymmetry": 0.22, "isotope": "35Cl", "quadrupole_coupling_size_MHz": 22.7, "highest_NQR_line_MHz": 11.4}, "Cl2": {"Vzz_1e21_V_per_m2": 13.7, "asymmetry": 0.84, "isotope": "35Cl", "quadrupole_coupling_size_MHz": 27.0, "highest_NQR_line_MHz": 15.0}}}, "ground_state": {"method": "r²SCAN+rVV10", "program": "dft", "energy_above_hull_meV_per_atom": 0, "magnetic_order": "ferromagnetic"}, "notes_on_the_results": {"notes": ["By Löwdin's projections, Re's d orbitals hold 5.31 electrons, and dxy + dx²−y² − (dxz + dyz)/2 − dz² is −0.03, with z along the axis of Vzz. These counts move charge from anions to cations, so they compare only between sites with like neighbours, and to about 0.03 electron. A positive imbalance makes Vzz more positive, but uneven p orbitals, which aren't counted, often outweigh it.", "At Ag1, Ag2, Br, Cl1 and Cl2, a coarser mesh of k-points may change the gradient by up to a quarter, or by 0.04 × 10²¹ V/m² where it is small.", "Where the asymmetry is near 1, Vzz's sign and axis say little.", "The remaining notes are on the crystal's structure and ground state.", "The ground state's Fermi level lies about 0.5 eV below a gap of about 0.5 eV, with 1 hole between them for every 12 atoms."]}, "run_times": {"this_property": ["r²SCAN+rVV10 single point with electric field gradients, 2 runs (12 atoms, spin-polarised, 800 eV cutoff): 3.9 min (320 k-points) and 6.6 min (720 k-points) on 16 vCPUs (Intel Xeon).", "r²SCAN+rVV10 single point (12 atoms, 480 k-points, spin-polarised): 1.8 min on 16 vCPUs (Intel Xeon).", "Together these used 3.3 vCPU-hours."]}}